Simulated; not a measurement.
{"formula": "CaCu3Ga2Ta2O12", "space_group": "Pn-3", "property": "Bader charges", "method": {"name": "r²SCAN+U (U = 3 eV on Cu), with Bader's analysis of the density", "program": "our DFT code", "known_error": "In our tests on over 100 crystals, our DFT code's and VASP's mean charges of an element differed by 0.01 e in the median, and by about 0.3 e at most, in perchlorates, where our DFT code's match a calculation with all the electrons."}, "notes": ["A Bader charge is not an oxidation state: in a salt it's usually smaller, and in an alloy it also counts how the atoms share the space.", "Our own script averages the atoms' charges, and gives any maximum of the density on a bond between two like atoms of a non-metal or metalloid to those atoms.", "The values leave out spin–orbit coupling.", "The remaining notes are on the crystal's structure and ground state.", "In our tests on ten oxides and oxychlorides of divalent Cu, the gap in r²SCAN with a U missed measured ones by 0.4 eV on average, and was from 1.0 too narrow to 0.4 too wide.", "r²SCAN+U can choose the wrong magnetic order, or give one to a crystal that really has none."], "structure": {"origin_choice": 2, "cell": {"a": 7.462}, "sites": [["Ca", "2a", 0.25, 0.25, 0.25], ["Cu", "6d", 0.25, 0.75, 0.75], ["Ga", "4b", 0, 0, 0], ["Ta", "4c", 0.5, 0.5, 0.5], ["O", "24h", 0.0537, 0.5724, 0.7497]], "relaxed_in": "r²SCAN+U (U = 3 eV on Cu)", "starting_structure": "a calculated one from the Open Quantum Materials Database"}, "values": {"mean_charges_e": {"Ca": 1.61, "Cu": 1.22, "Ga": 2.05, "Ta": 3.01, "O": -1.28}, "mean_basin_volumes_Å3": {"Ca": 11.1, "Cu": 9.7, "Ga": 6.8, "Ta": 8.8, "O": 11.4}}, "ground_state": {"method": "r²SCAN+U", "program": "our DFT code", "energy_above_hull_meV_per_atom": 35, "magnetic_order": "antiferromagnetic"}, "run_times": {"this_property": ["Our DFT code, r²SCAN+U single point with Bader charges (40 atoms, 5×5×5 k-mesh, spin-polarised): 80 s on 16 vCPUs (AMD EPYC)."]}}